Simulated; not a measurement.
{"formula": "C13H10CdFNO5", "space_group": "P-1", "property": "surface energy and band edges", "of": {"face": "(0 1 1)", "termination": "O, with 2 H at 0.25 Å beneath it as cut"}, "method": {"name": "r²SCAN+rVV10 on a slab, with HSE06 for the band edges that are marked so", "program": "dft", "known_error": "In our tests on ten faces, ionisation energies were on average 0.4 eV off in HSE06 and 0.8 in r²SCAN, and up to 1.1 and 1.7 too low (MgO), and seven faces' affinities 0.3 and 0.4 eV off on average, and up to 0.9 and 1.2; the surface energy is untested."}, "notes": ["The band edges are the crystal's own, and leave out the face's states in the gap.", "Layers, chains or molecules can stay where they began, with forces under the limit, so the outer atoms' moves are unsure.", "The cut breaks 2.0 Cd–O (2.33 Å) bonds per nm², for the two new faces together.", "The slab is bare and stoichiometric. A learned potential (PET-OMat) chose its cut, and r²SCAN+rVV10 relaxed it from the crystal's own positions, with its middle held. A reconstruction may have been missed.", "The remaining notes are on the crystal's structure and ground state.", "The gap in r²SCAN+rVV10 is typically 20 to 30% too narrow, by our tests."], "values": {"surface_energy_J_per_m2": 0.2, "ionisation_energy_eV": 6.87, "electron_affinity_eV": 3.38, "ionisation_energy_hse06_eV": 7.31, "electron_affinity_hse06_eV": 2.98, "gap_at_face_eV": 3.28, "filled_surface_states_above_valence_top_eV": 0.21, "tensile_surface_stress_averaged_over_directions_N_per_m": 0.1, "outer_atoms_move_out_from_slab_middle_A": {"O": -0.34}}, "structure": {"cell": {"a": 7.844, "b": 8.059, "c": 10.848, "alpha": 84.07, "beta": 72.27, "gamma": 75.67}, "sites": [["N", "2i", 0.1229, 0.1082, 0.123], ["H", "2i", 0.036, 0.7614, 0.3088], ["H", "2i", 0.0524, 0.7191, 0.9623], ["H", "2i", 0.0598, 0.6067, 0.6696], ["H", "2i", 0.0748, 0.5122, 0.1356], ["H", "2i", 0.102, 0.8285, 0.4942], ["H", "2i", 0.2652, 0.1329, 0.7415], ["H", "2i", 0.2612, 0.5701, 0.0816], ["H", "2i", 0.282, 0.922, 0.2132], ["H", "2i", 0.4041, 0.9112, 0.4075], ["H", "2i", 0.3845, 0.4464, 0.3238], ["Cd", "2i", 0.3535, 0.2352, 0.0087], ["C", "2i", 0.0104, 0.8767, 0.2502], ["C", "2i", 0.0384, 0.8344, 0.9019], ["C", "2i", 0.1476, 0.9656, 0.1977], ["C", "2i", 0.156, 0.0653, 0.7777], ["C", "2i", 0.1806, 0.9189, 0.856], ["C", "2i", 0.1905, 0.6432, 0.632], ["C", "2i", 0.2146, 0.7674, 0.5334], ["C", "2i", 0.3135, 0.437, 0.7928], ["C", "2i", 0.3351, 0.5657, 0.6833], ["C", "2i", 0.3487, 0.8598, 0.8991], ["C", "2i", 0.382, 0.8153, 0.4848], ["C", "2i", 0.4775, 0.2646, 0.4623], ["C", "2i", 0.5036, 0.6121, 0.6358], ["O", "2i", 0.1557, 0.4208, 0.8606], ["O", "2i", 0.2062, 0.4786, 0.1309], ["O", "2i", 0.3763, 0.7168, 0.9572], ["O", "2i", 0.4571, 0.9602, 0.8795], ["O", "2i", 0.4595, 0.3491, 0.8154], ["F", "2i", 0.3129, 0.2212, 0.5094]], "relaxed_in": "r²SCAN+rVV10", "starting_structure": "a measured one from the Crystallography Open Database", "slab": {"atoms": 186, "thickness_A": 19.0, "surface_cell": {"a": 7.84, "b": 12.83, "gamma": 95.9}}}, "ground_state": {"method": "r²SCAN+rVV10", "program": "dft", "energy_above_hull_meV_per_atom": 209, "magnetic_order": "none"}, "notes_on_the_results": {"notes": ["Another cut of this face gives 0.14 J/m².", "The remaining notes are on the crystal's structure and ground state.", "Its volume ends 7% smaller than in the measured structure from which it began. The calculation leaves out thermal and zero-point expansion."]}, "run_times": {"this_property": ["The learned potential PET-OMat, first guess at the structure, which DFT may not use (62 atoms): 53 s on 4 vCPUs (AMD EPYC).", "The learned potential PET-OMat, screening and relaxations of candidate slabs, 5 runs: from 10 s (at most 128 atoms) to 18 min (at most 200 atoms, 5 faces) on 16 vCPUs, summing to 58 min.", "r²SCAN+rVV10 relaxation in a fixed cell, 10 runs (cell with vacuum): from 45 s (62 atoms, 6 k-points, 10 steps) to 9.2 min (310 atoms, 4 k-points, 18 steps) on 16 vCPUs (AMD EPYC), summing to 37 min.", "r²SCAN+rVV10 single point, 17 runs: from 11 s (62 atoms, 4 k-points, cell with vacuum) to 2.5 min (310 atoms, 4 k-points, cell with vacuum) on 16 vCPUs, summing to 12 min.", "r²SCAN+rVV10 single point with band energies, 7 runs: from 8 s (62 atoms, 12 k-points, bands at 1 k-point) to 3.9 min (310 atoms, 4 k-points, bands at 14 k-points, cell with vacuum) on 16 vCPUs (AMD EPYC), summing to 13 min.", "HSE06 single point with band energies (62 atoms, 12 k-points, bands at 3 k-points): 32 s on 32 vCPUs (AMD EPYC).", "HSE06 single point, 4 runs (cell with vacuum): from 41 s (62 atoms, 4 k-points) to 2.5 min (186 atoms, 1 k-point) on 16 vCPUs, summing to 5.3 min.", "Together these used 34 vCPU-hours.", "These runs were for 5 cuts of its faces together."]}}